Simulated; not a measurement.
{"formula": "Ba2Ag5Ga3", "space_group": "P-4m2", "property": "optical response and colour of a metal", "method": {"name": "r²SCAN", "program": "dft", "known_error": "In our tests on 21 metals, its reflectance near 633 nm missed the measured one by 4 percentage points in the median, but by 19 to 28 in copper, TiN and AuAl₂, and in an earlier test by 38 in VN."}, "notes": ["The spectrum is that of independent particles, without local fields or spin–orbit coupling. The free electrons' damping isn't calculated, but taken as 0.1 eV. The transitions between bands are smeared by 0.1 eV, and their lifetimes, which would smooth peaks and dips, are left out.", "A reflectance is a flat surface's at normal incidence, and the colour is that of its mirror reflection in daylight. They and ε are means over polarisations. The film is free-standing and has that mean ε, and the sunlight is AM1.5G. The sphere is far smaller than the wavelength, and a value for a range is a mean over photon energy.", "r²SCAN puts the filled d bands of Ag too high, so any transitions from them begin too low, in a true metal by some tenths of an eV.", "The lowest plasmon is taken as the first energy at which ε₁ rises through zero with an ε₂ under 2, or under 5 if that zero is sharp. The strongest peak of energy loss can lie far higher. Over 8 eV ε₁ often grazes zero, so the plasmon can be many eV wide, and another zero could have counted. Its energy hasn't been tested against measurement."], "structure": {"cell": {"a": 4.566, "c": 11.342}, "sites": [["Ba", "2g", 0, 0.5, 0.2532], ["Ag", "1a", 0, 0, 0], ["Ag", "1b", 0.5, 0.5, 0], ["Ag", "1c", 0.5, 0.5, 0.5], ["Ag", "2g", 0, 0.5, 0.8572], ["Ga", "1d", 0, 0, 0.5], ["Ga", "2g", 0, 0.5, 0.6231]], "relaxed_in": "r²SCAN", "starting_structure": "a calculated one from the Alexandria database"}, "values": {"unscreened_plasma_energy_of_free_electrons_eV": 4.04, "least_unscreened_plasma_energy_over_polarisations_eV": 2.87, "polarisation_of_plasmon_and_onset": "across c", "lowest_plasmon_eV": 8.95, "interband_onset_eV": null, "reflectance_percent": {"450 nm": 62, "550 nm": 66, "633 nm": 71, "650 nm": 71}, "permittivity_at_633_nm": {"ε1": -14, "ε2": 17}, "interband_ε2": {"0.5 eV": 49, "0.75 eV": 51, "1 eV": 40, "1.25 eV": 29, "1.5 eV": 28, "2 eV": 15, "3 eV": 5.7, "5 eV": 5.2}, "plasmonic_quality_−ε1/ε2_at_633_nm": 0.82, "colour_CIELAB": {"L*": 85, "a*": 0, "b*": 5, "C*": 5}, "sunlight_absorbed_by_an_opaque_piece_percent": 34, "daylight_through_a_10_nm_film_percent": 29, "width_of_hyperbolic_range_eV": 0.0, "absorption_of_a_small_sphere_in_water_um2_per_um3": {"400 to 700 nm": 26, "700 to 1350 nm": 4.6}, "mean_interband_ε2_from_800_to_2500_nm": 39}, "ground_state": {"method": "r²SCAN", "program": "dft", "energy_above_hull_meV_per_atom": 24, "magnetic_order": "none"}, "notes_on_the_results": {"notes": ["The free electrons' plasma energy is 4.04 eV (4.5 across c and 2.9 along c). The plasmon is given for light polarised across c, where the crystal conducts best. With the transitions between bands, the lowest plasmon lies at 8.95 eV, where that polarisation's ε₁ rises through zero and ε₂, with the free electrons' part, is 1.3.", "Up to 8 eV, the mean ε₂ of the transitions between bands has a local peak of 5.7 at 5.4 eV. For light polarised across c, the ε₂ of the transitions between bands is already over 1 at 0.3 eV, the lowest energy that is looked at, so no onset is given. A clear window, in which it stays under 1 just above the plasmon, is looked for only where the plasmon lies under 5 eV.", "At 633 nm, depending on the polarisation, it reflects 68% across c and 76% along c, a contrast of 8 points.", "Between 0.5 and 5 eV, a small sphere of it in water absorbs with its most prominent peak at 3.57 eV, where its cross-section for each volume is 74 μm² per μm³ and ε is −3.0 + 4.4i for the polarisation that absorbs most. The sphere's plasmon needs ε₁ near −3.5 and a small ε₂.", "From 4.48 eV to 5.32 eV, ε₁ is negative for one polarisation and positive for another, and that is the widest of several such stretches. But to count as hyperbolic it has to be larger in size than ε₂ in both, and no such range is 0.05 eV wide. Within that stretch it comes nearest at 4.92 eV, where ε is −1.5 + 4.9i across c and 1.3 + 5.5i along c."]}, "run_times": {"this_property": ["r²SCAN single point with independent-particle optics (10 atoms, 256 k-points, 128-point k-mesh for the optics, 157 bands, k·p interpolation between the k-points): 90 s on 4 vCPUs (AMD EPYC)."]}}